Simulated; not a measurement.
{"formula": "MnCo3Ga2", "space_group": "Cmmm", "property": "magnetic moments under pressure", "method": {"name": "r²SCAN, from cells of slightly less and more volume with the shape and atoms relaxed, at 0 K", "program": "dft", "known_error": "In our tests of r²SCAN on three strongly magnetic metals, the net moment's fall with pressure was within 12% of the measured one in two of them, but three times too small in YFe₂, and in 29 crystals whose d ln m/d ln V was 1 or more, another meta-GGA found no magnetic order in half, and typically differed by a factor of two in the rest."}, "notes": ["The remaining notes are on the crystal's structure and ground state.", "r²SCAN puts the magnetic metals Cr, Fe and Co too low in energy beside many of their compounds, so one that has been made can seem unstable, most of all where that element is among its competing phases.", "r²SCAN can give a metal moments that are too large, or that the real one lacks, and can choose the wrong order."], "structure": {"cell": {"a": 3.989, "b": 11.938, "c": 2.967}, "sites": [["Mn", "2a", 0, 0, 0], ["Co", "2c", 0.5, 0, 0.5], ["Co", "4j", 0, 0.1702, 0.5], ["Ga", "4i", 0, 0.339, 0]], "relaxed_in": "r²SCAN", "starting_structure": "a calculated one from the Alexandria database"}, "values": {"log_moment_slope_with_log_volume": 1.1, "hydrostatic_bulk_modulus_GPa": 169}, "ground_state": {"method": "r²SCAN", "program": "dft", "energy_above_hull_meV_per_atom": 14, "magnetic_order": "antiferromagnetic"}, "notes_on_the_results": {"notes": ["With 2% less and more volume (steps of 0.02 in ln V), and the shape and atoms relaxed, in the same magnetic order, the pressure changes by +3.56 and −3.20 GPa, which is a bulk modulus of 169 GPa. Each 1% of volume changes a by 0.32%, b by 0.28% and c by 0.40%.", "The integral of the spin density's size, which is 1.20 μB per atom, changes by −2.16% when squeezed and by +2.23% when stretched, so d ln m/d ln V is 1.10.", "The remaining notes are on the crystal's structure and ground state.", "The crystal lies 14 meV per atom above another structure of this formula, one built by analogy with a form of TiCo₃Ga₂, in space group P-3m1."]}, "run_times": {"this_property": ["r²SCAN relaxation in a fixed cell, 6 runs (12 atoms, 594 k-points, spin-polarised): from 20 s (2 steps) to 28 s (3 steps) on 16 vCPUs (AMD EPYC), summing to 2.5 min."]}}